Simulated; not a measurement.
{"formula": "Ba3SrCa2W2O12", "space_group": "P1", "property": "band gap", "method": {"name": "HSE06, without phonons or spin–orbit coupling, but for the values that name the coupling", "program": "dft"}, "notes": ["Whether the gap is direct is left open, since the calculated cell is nearly 2 copies of a smaller one, whose bands it folds together.", "The change that spin–orbit coupling makes to the gap is from HSE06 made self-consistent with it."], "structure": {"cell": {"a": 5.899, "b": 5.933, "c": 10.186, "alpha": 73.31, "beta": 73.38, "gamma": 60.28}, "sites": [["Ba", "1a", 0, 0, 0], ["Ba", "1a", 0.2483, 0.2528, 0.2497], ["Ba", "1a", 0.5037, 0.498, 0.4997], ["Sr", "1a", 0.7371, 0.7574, 0.7556], ["Ca", "1a", 0.3742, 0.3765, 0.8724], ["Ca", "1a", 0.8753, 0.8751, 0.3777], ["W", "1a", 0.1252, 0.1252, 0.6278], ["W", "1a", 0.6261, 0.6258, 0.123], ["O", "1a", -0.0036, 0.455, 0.501], ["O", "1a", 0.0731, 0.9653, 0.5067], ["O", "1a", 0.1542, 0.3104, 0.745], ["O", "1a", 0.2762, 0.7945, 0.7516], ["O", "1a", 0.2724, 0.7233, 0.2272], ["O", "1a", 0.4852, 0.0343, 0.5312], ["O", "1a", 0.5022, 0.956, -0.0042], ["O", "1a", 0.5616, 0.4726, 1.0036], ["O", "1a", 0.6925, 0.7811, 0.2413], ["O", "1a", 0.7498, 0.2914, 0.2473], ["O", "1a", 0.7749, 0.1886, 0.7291], ["O", "1a", 0.9816, 0.5292, 0.0221]], "relaxed_in": "r²SCAN", "starting_structure": "a calculated one from the Materials Project"}, "values": {"band_gap_eV": 4.43, "gap_type": null, "least_direct_gap_eV": null, "band_gap_with_spin_orbit_eV": 4.41}, "ground_state": {"method": "r²SCAN", "program": "dft", "energy_above_hull_meV_per_atom": 8, "band_gap_eV": 3.41, "band_gap_with_spin_orbit_eV": 3.39, "magnetic_order": "none"}, "notes_on_the_results": {"on_the_method": {"known_error": "In our tests on 35 oxides of early transition metals to which it gave over 4 eV, HSE06's gap was always wider than the measured one, mostly an edge of absorption, by 1.0 eV on average."}}, "run_times": {"this_property": ["HSE06 single point with band energies, 2 runs (20 atoms): 27 s (18 k-points, bands at 2 k-points) and 47 s (24 k-points, bands at 4 k-points) on 16 vCPUs (AMD EPYC).", "HSE06+SOC single point with band energies (20 atoms, 18 k-points, bands at 2 k-points): 2.2 min on 32 vCPUs (AMD EPYC).", "Together these used 91 vCPU-minutes."]}}